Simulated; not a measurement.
{"formula": "K4CuV5O15Cl", "space_group": "P4", "property": "surface energy and band edges", "of": {"face": "(2 0 1)", "terminations": ["2 O (out of V2O3), with V2O2 at 1.55 Å beneath it as cut", "O, with O at 0.12 Å, 2 O at 0.25 Å, Cl at 0.61 Å, V2O (out of V2O3) at 1.08 Å and K at 1.22 Å beneath it as cut"]}, "method": {"name": "r²SCAN on a slab", "program": "dft"}, "notes": ["The cut isn't flat, but goes round some atoms.", "The cut breaks 12.9 K–O (2.82 to 3.35 Å), 1.6 Cu–O (1.94 Å), 1.6 K–Cl (3.18 Å) and 1.6 V–O (1.87 Å) bonds per nm², besides 0.8 Cu–Cl (2.93 Å) contacts, for the two new faces together.", "The slab's two sides differ, so its energy and stress are their means, and any pair of numbers is in the order of the terminations.", "The slab is bare and stoichiometric. A learned potential (PET-OMat) chose its cut.", "The remaining notes are on the crystal's structure and ground state.", "r²SCAN can choose the wrong magnetic order, or give one to a crystal that really has none."], "caution": "Some of these results are doubtful; see the notes after them.", "structure": {"cell": {"a": 8.841, "c": 5.466}, "sites": [["K", "4d", 0.1533, 0.3149, 0], ["Cu", "1a", 0, 0, 0.4069], ["V", "1b", 0.5, 0.5, 0.4377], ["V", "4d", 0.138, 0.6303, 0.4703], ["O", "1b", 0.5, 0.5, 0.7268], ["O", "2c", 0, 0.5, 0.3507], ["O", "4d", 0.0929, 0.8028, 0.3686], ["O", "4d", 0.1396, 0.622, 0.7687], ["O", "4d", 0.3143, 0.5836, 0.3455], ["Cl", "1a", 0, 0, 0.8707]], "relaxed_in": "r²SCAN", "starting_structure": "a measured one from the Crystallography Open Database", "slab": {"atoms": 156, "thickness_A": 20.6, "surface_cell": {"a": 8.84, "b": 14.06, "gamma": 90.0}}}, "values": {"mean_surface_energy_J_per_m2": null, "ionisation_energy_eV": null, "electron_affinity_eV": null}, "ground_state": {"method": "r²SCAN", "program": "dft", "energy_above_hull_meV_per_atom": 0, "magnetic_order": "ferromagnetic", "kind_of_order_is_decided_in_this_method": false}, "notes_on_the_results": {"notes": ["Those differ slightly, which adds to the error of any difference between the runs, and can by itself fail a check.", "As cut, the slab has an electric field inside, from a polar cut or from charge that passes between its sides, and it wasn't relaxed. Another termination of this face needn't have one. Such a field tilts a slab's levels, and makes its energy depend on its thickness. So its figures are unreliable, and none is given as a value.", "The remaining notes are on the crystal's structure and ground state.", "The magnetic order is undecided, since the lowest states are too close to rank with confidence.", "The gap depends on the order: in r²SCAN and on the same k-points, another state, with opposed spins and no net moment, has a gap that is 0.20 eV wider.", "Without a U, the gap in r²SCAN of a compound with moments on an open d shell can be several times too narrow."], "on_the_method": {"known_error": "None applies, since it gives no value."}}, "run_times": {"this_property": ["The learned potential PET-OMat, first guess at the structure, which DFT may not use (26 atoms): 10 s on 4 vCPUs (Intel Xeon).", "The learned potential PET-OMat, screening and relaxations of candidate slabs, 5 runs: from 72 s (at most 96 atoms, 1 face) to 6.3 min (at most 96 atoms, 7 faces) on 16 vCPUs, summing to 16 min.", "r²SCAN single point, 17 runs (spin-polarised): from 16 s (26 atoms, 96 k-points) to 22 min (156 atoms, 8 k-points, cell with vacuum) on 16 vCPUs, summing to 2.0 h.", "r²SCAN single point (156 atoms, 28 k-points, spin-polarised, cell with vacuum): 27 min on 32 vCPUs (AMD EPYC).", "r²SCAN relaxation in a fixed cell, 4 runs (spin-polarised, cell with vacuum): from 3.2 min (52 atoms, 10 k-points, 9 steps) to 30 min (78 atoms, 35 k-points, 9 steps) on 16 vCPUs (Intel Xeon), summing to 45 min.", "r²SCAN single point, 2 runs (78 atoms, spin-polarised, cell with vacuum): 64 min (16 k-points) and 70 min (49 k-points) on 32 vCPUs (Intel Xeon).", "r²SCAN single point (78 atoms, 49 k-points, spin-polarised, cell with vacuum): 27 min on 16 vCPUs (AMD EPYC).", "r²SCAN single point, with its SCF unconverged (78 atoms, 16 k-points, spin-polarised, cell with vacuum): 28 min on 16 vCPUs (Intel Xeon).", "r²SCAN single point with band energies (26 atoms, 54 k-points, bands at 1 k-point, spin-polarised): 24 s on 16 vCPUs (Intel Xeon).", "r²SCAN single point with band energies (26 atoms, 16 k-points, bands at 1 k-point, spin-polarised): 29 s on 4 vCPUs (Intel Xeon).", "HSE06 single point (26 atoms, 16 k-points, spin-polarised): 48 s on 16 vCPUs (AMD EPYC).", "Together these used 149 vCPU-hours.", "These runs were for 5 cuts of its faces together."]}}